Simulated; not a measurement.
{"material": "amorphous SiO₂/largely crystalline HfO₂ with an oxide layer of 75% Te and 25% La", "family": "dipole layers between amorphous silica and largely crystalline hafnia", "design": {"dopant": "Te", "codopant": "La", "share": 25}, "added_cations_1e14_per_cm2": {"La": 1.81, "Te": 5.44}, "method": "Learned potentials made this structure. NEP89 quenched the two films, and PET-MAD relaxed them, and then, with every mass set to 25 u, melted the middle of the stack at 5000 K, held it at 3200 K for 4.5 ps, cooled it to 1400 K in 9 ps and then to 100 K, and relaxed it. r²SCAN at 500 eV (PAW, Γ point, dipole correction) then relaxed it for up to 12 steps, towards 0.12 eV/Å. Atoms tagged 0 stayed where the potentials put them, and those tagged 2 moved as one body. The undoped stacks' and crystalline oxides' values were calculated beforehand in the DFT code, with the same PAW files. A threshold shift is the vacuum step of a blank, which is the same stack with a layer of HfO₂, less this stack's.", "check_against_measurements": "This method missed its check: for six elements, differences between mean shifts were 0.32 V off, where 0.25 was allowed and predicting no change gives 0.44. That supports a large change's direction, and not its size. The other quantities are unchecked. No measured shift was compared for Te.", "limits": "There is no silicon channel, gate metal or fixed charge, and the layer was put at the interface by hand. The potentials have no explicit long-range electrostatics. PET-MAD's energies favour large dipoles more than r²SCAN's do, so it probably exaggerates differences between layers. The slab's free faces can set its gap. The melt's height is fixed by an assumed volume for each oxide, which the added thickness mostly repeats.", "note": "This is one small glass. Its step scatters from glass to glass by 0.6 to 1.2 V, depending on the layer, so only the mean of many is a prediction. A state's shares are as the DFT code divides it among the atoms, and another division would give other shares.", "zero_of_the_shifts": "The blank only adds HfO₂ to HfO₂, which should shift nothing, yet its vacuum step lies 0.26 ± 0.05 V from that of the stack with no layer, for an unknown cause. So the zero of these shifts is unsure by about that much, and those from the blank were mostly more negative than the measured ones.", "threshold_shift_of_all_cells_V": {"mean": -0.716, "standard_error": 0.081, "cells": 128, "mean_from_the_stack_with_no_layer": -0.451}, "r2SCAN": {"vacuum_step_hafnia_less_silica_eV": -1.079, "slab_gap_eV": 3.067, "highest_filled_state_shares": {"Si": 0.0, "O": 0.95, "Hf": 0.05, "La": 0.0, "Te": 0.0}, "lowest_empty_state_shares": {"Si": 0.0, "O": 0.43, "Hf": 0.06, "La": 0.01, "Te": 0.5}, "threshold_shift_V": -0.429, "largest_force_left_eV_per_angstrom": 0.305, "dopants": {"La": {"effective_coordination_number": 5.46, "oxygen_bond_angstrom": 2.461, "share_of_its_oxygens_on_Si": 0.5, "share_of_its_oxygens_on_Hf": 0.5}, "Te": {"effective_coordination_number": 2.95, "oxygen_bond_angstrom": 1.892, "share_of_its_oxygens_on_Si": 0.22, "share_of_its_oxygens_on_Hf": 0.67}}, "Si_O_Si_bridges": 42, "oxygens_on_one_Si": 12, "O_O_bonds": 0}, "structure_from_the_learned_potentials": {"cell_angstrom": [10.5, 10.5, 30.0], "elements": "Si O O O O O O Si O Si O O Si O Si Si O O O O O O O Si O Si Si Si O Si O O Si O Si O O O Si Si O O O O O O Si Si O O O O O O Si Si O O O O O Si Si O O O O Si O Si O Si O Hf Hf O Hf Hf Hf O O Hf Hf O O Hf Hf O Hf O O O O O O O Hf O Hf Hf O O O Hf O O O O O O Hf O O Hf O O O Hf O O O Hf O O O Hf O Hf O O O O O O O Hf Hf O Hf Hf O O O O La O Te O O O La Te O O O O O Te Te O O O Te O Te O O", "tags": "00010101010100010110011010101001110000010110100111100011001011001011111012222121222122121121212221111221221122111111122222211221112121211221211111111111111111111111111", "positions_angstrom": [[4.192, 7.309, 6.283], [10.113, 2.678, 6.959], [5.676, 0.878, 5.161], [1.223, 4.443, 16.278], [7.445, 2.252, 6.666], [3.604, 5.045, 12.247], [2.158, 2.069, 6.438], [4.595, 9.002, 11.493], [2.629, 6.923, 6.056], [3.846, 0.357, 16.74], [1.363, 6.406, 8.384], [2.236, 6.753, 10.77], [7.486, 5.762, 8.617], [6.693, 7.176, 8.504], [5.198, 10.013, 5.98], [8.284, 0.384, 9.836], [8.448, 8.192, 6.416], [7.777, 5.542, 10.226], [10.356, 5.816, 10.445], [10.499, 6.681, 6.016], [5.989, 3.708, 5.293], [3.109, 2.996, 10.781], [0.365, 8.314, 9.638], [3.377, 1.341, 7.233], [1.738, 0.52, 13.444], [1.363, 6.176, 6.756], [10.103, 8.954, 10.899], [5.959, 2.256, 6.043], [4.173, 7.591, 12.183], [1.162, 3.162, 7.119], [6.44, 9.789, 7.001], [8.96, 7.849, 11.314], [0.963, 6.811, 9.826], [1.388, 1.136, 10.82], [8.837, 1.728, 7.264], [5.156, 6.067, 5.924], [8.263, 9.516, 8.82], [6.666, 4.734, 7.663], [5.213, 7.354, 9.121], [1.397, 0.274, 15.011], [4.788, 8.552, 5.377], [7.241, 1.032, 10.915], [4.707, 6.123, 10.048], [4.737, 2.256, 7.143], [9.468, 10.408, 10.811], [1.644, 3.34, 8.675], [6.424, 5.077, 6.069], [7.303, 1.857, 12.353], [7.229, 0.834, 13.686], [3.322, 10.007, 11.533], [0.79, 9.209, 11.987], [8.926, 6.031, 7.934], [8.643, 1.626, 8.871], [3.774, 10.405, 6.649], [2.702, 3.697, 12.202], [8.963, 6.191, 11.148], [4.245, 7.67, 7.881], [7.83, 5.786, 5.569], [5.105, 8.722, 9.985], [1.404, 4.589, 6.433], [0.829, 1.682, 15.608], [1.831, 10.496, 11.918], [8.938, 6.659, 6.423], [8.978, 0.225, 6.651], [1.038, 6.37, 14.026], [2.813, 1.052, 8.73], [9.032, 5.782, 12.734], [2.181, 2.146, 9.765], [1.141, 3.813, 12.436], [3.682, 6.333, 11.321], [5.86, 9.48, 12.32], [8.029, 9.513, 7.209], [5.771, 4.414, 18.929], [9.596, 1.432, 24.412], [4.349, 9.265, 23.311], [0.85, 7.826, 24.836], [6.098, 1.43, 24.413], [6.145, 8.078, 16.768], [9.596, 6.681, 24.411], [6.111, 9.43, 19.037], [2.598, 8.148, 23.019], [7.846, 9.268, 23.314], [2.598, 6.678, 24.408], [7.999, 7.702, 17.622], [0.844, 5.385, 24.778], [0.848, 4.014, 23.31], [9.665, 5.225, 20.685], [7.842, 5.388, 24.785], [2.922, 0.104, 20.4], [6.762, 5.739, 16.726], [7.849, 2.58, 24.838], [4.556, 0.652, 14.117], [6.098, 2.9, 23.023], [4.09, 6.412, 20.592], [7.849, 7.829, 24.839], [4.347, 7.826, 24.837], [7.846, 4.018, 23.312], [5.752, 7.854, 14.917], [7.91, 8.439, 19.549], [6.158, 0.426, 20.607], [0.116, 9.718, 15.184], [2.598, 2.898, 23.018], [4.346, 2.577, 24.837], [4.592, 8.004, 19.591], [7.843, 0.138, 24.787], [9.586, 0.179, 22.827], [1.39, 1.378, 20.045], [2.432, 4.812, 18.613], [0.85, 2.576, 24.836], [2.593, 0.174, 22.826], [2.589, 5.039, 20.727], [7.729, 9.596, 21.174], [4.311, 4.053, 21.232], [8.204, 2.526, 17.894], [7.889, 9.329, 15.056], [7.379, 1.613, 19.572], [8.924, 3.829, 16.436], [0.848, 9.264, 23.31], [9.596, 8.152, 23.023], [6.093, 0.177, 22.827], [0.844, 0.135, 24.78], [4.348, 4.015, 23.31], [2.594, 5.424, 22.825], [2.611, 10.149, 15.88], [5.216, 9.989, 16.439], [6.098, 6.678, 24.412], [6.092, 5.427, 22.825], [5.952, 5.225, 20.744], [4.414, 1.348, 20.563], [9.323, 7.141, 20.138], [4.348, 0.135, 24.782], [8.288, 0.904, 16.688], [6.099, 8.151, 23.023], [4.462, 9.356, 21.148], [9.585, 5.428, 22.826], [8.812, 5.714, 17.179], [5.981, 9.716, 14.229], [9.597, 2.902, 23.023], [2.598, 1.429, 24.41], [0.705, 8.114, 19.687], [4.347, 5.384, 24.781], [9.748, 9.624, 19.122], [7.819, 4.464, 21.201], [4.658, 7.265, 17.725], [1.706, 2.406, 17.674], [3.275, 0.431, 18.283], [1.946, 5.941, 17.084], [9.034, 4.571, 18.866], [5.827, 2.595, 12.492], [0.361, 6.73, 17.814], [10.15, 3.818, 14.081], [4.906, 2.465, 14.23], [9.252, 6.222, 15.309], [8.578, 2.766, 12.676], [0.893, 9.564, 21.097], [6.505, 7.046, 20.081], [2.618, 8.632, 19.336], [10.059, 0.748, 20.233], [9.952, 7.254, 13.903], [0.79, 4.042, 21.133], [6.406, 2.912, 16.868], [3.219, 2.891, 13.544], [5.42, 4.455, 17.112], [10.003, 1.829, 18.569], [8.942, 0.409, 14.999], [3.783, 1.956, 16.344], [1.149, 6.484, 20.651]]}, "structure_after_r2SCAN": {"cell_angstrom": [10.5, 10.5, 30.0], "elements": "Si O O O O O O Si O Si O O Si O Si Si O O O O O O O Si O Si Si Si O Si O O Si O Si O O O Si Si O O O O O O Si Si O O O O O O Si Si O O O O O Si Si O O O O Si O Si O Si O Hf Hf O Hf Hf Hf O O Hf Hf O O Hf Hf O Hf O O O O O O O Hf O Hf Hf O O O Hf O O O O O O Hf O O Hf O O O Hf O O O Hf O O O Hf O Hf O O O O O O O Hf Hf O Hf Hf O O O O La O Te O O O La Te O O O O O Te Te O O O Te O Te O O", "tags": "00010101010100010110011010101001110000010110100111100011001011001011111012222121222122121121212221111221221122111111122222211221112121211221211111111111111111111111111", "positions_angstrom": [[4.192, 7.309, 6.283], [10.113, 2.678, 6.959], [5.676, 0.878, 5.161], [1.748, 4.363, 16.3], [7.445, 2.252, 6.666], [3.883, 4.96, 12.307], [2.158, 2.069, 6.438], [4.63, 8.957, 11.55], [2.629, 6.923, 6.056], [4.11, 0.2, 16.786], [1.363, 6.406, 8.384], [2.29, 6.409, 10.789], [7.486, 5.762, 8.617], [6.693, 7.176, 8.504], [5.198, 10.013, 5.98], [8.386, 0.349, 9.822], [8.448, 8.192, 6.416], [7.777, 5.579, 10.235], [10.343, 5.75, 10.441], [10.499, 6.681, 6.016], [5.989, 3.708, 5.293], [3.231, 3.056, 10.692], [0.569, 8.237, 9.781], [3.377, 1.341, 7.233], [1.874, 0.536, 13.536], [1.363, 6.176, 6.756], [10.258, 8.945, 10.959], [5.959, 2.256, 6.043], [4.122, 7.549, 12.18], [1.162, 3.162, 7.119], [6.44, 9.789, 7.001], [9.094, 7.847, 11.383], [1.03, 6.681, 9.877], [1.518, 1.202, 10.908], [8.837, 1.728, 7.264], [5.156, 6.067, 5.924], [8.263, 9.516, 8.82], [6.666, 4.734, 7.663], [5.213, 7.354, 9.121], [1.576, 0.277, 15.1], [4.788, 8.552, 5.377], [7.4, 0.927, 10.972], [4.773, 6.098, 10.043], [4.737, 2.256, 7.143], [9.671, 10.391, 10.665], [1.644, 3.34, 8.675], [6.424, 5.077, 6.069], [7.626, 1.617, 12.459], [7.66, 0.416, 13.588], [3.419, 10.034, 11.616], [0.867, 9.295, 12.085], [8.926, 6.031, 7.934], [8.643, 1.626, 8.871], [3.774, 10.405, 6.649], [2.934, 3.645, 12.193], [8.982, 6.18, 11.166], [4.245, 7.67, 7.881], [7.83, 5.786, 5.569], [5.097, 8.7, 10.02], [1.404, 4.589, 6.433], [1.091, 1.703, 15.713], [1.935, 10.541, 11.995], [8.938, 6.659, 6.423], [8.978, 0.225, 6.651], [1.111, 6.662, 13.569], [2.813, 1.052, 8.73], [9.006, 5.733, 12.746], [2.237, 2.175, 9.766], [1.402, 3.803, 12.536], [3.774, 6.234, 11.343], [5.91, 9.324, 12.407], [8.029, 9.513, 7.209], [6.833, 3.993, 18.963], [10.208, 1.124, 24.492], [4.961, 8.957, 23.391], [1.462, 7.518, 24.915], [6.709, 1.122, 24.492], [6.714, 8.008, 16.798], [10.208, 6.373, 24.491], [6.696, 9.176, 19.072], [3.21, 7.84, 23.098], [8.458, 8.96, 23.394], [3.21, 6.37, 24.488], [8.554, 7.456, 17.677], [1.456, 5.077, 24.858], [1.46, 3.706, 23.389], [10.311, 5.025, 20.793], [8.454, 5.08, 24.864], [3.433, -0.209, 20.457], [7.335, 5.49, 16.726], [8.46, 2.272, 24.918], [4.92, 0.622, 14.26], [6.71, 2.592, 23.103], [4.715, 6.062, 20.534], [8.461, 7.521, 24.919], [4.959, 7.518, 24.917], [8.458, 3.71, 23.392], [6.27, 7.702, 14.959], [8.496, 8.182, 19.613], [6.676, 0.11, 20.742], [0.228, 9.81, 15.333], [3.21, 2.59, 23.097], [4.957, 2.269, 24.917], [5.196, 7.722, 19.631], [8.455, -0.17, 24.867], [10.198, -0.13, 22.907], [1.851, 1.035, 20.154], [2.964, 4.548, 18.679], [1.462, 2.268, 24.916], [3.205, -0.134, 22.906], [3.191, 4.756, 20.815], [8.295, 9.292, 21.251], [4.949, 3.767, 21.284], [8.566, 2.541, 18.284], [8.006, 9.422, 15.603], [7.909, 1.404, 19.884], [9.418, 3.603, 16.646], [1.46, 8.956, 23.39], [10.208, 7.844, 23.103], [6.705, -0.131, 22.907], [1.456, -0.173, 24.859], [4.959, 3.707, 23.39], [3.206, 5.116, 22.905], [2.8, 10.107, 15.924], [5.419, 9.77, 16.463], [6.71, 6.37, 24.491], [6.704, 5.119, 22.905], [6.591, 4.933, 20.822], [4.94, 1.028, 20.604], [9.933, 6.939, 20.25], [4.96, -0.173, 24.862], [8.803, 0.772, 17.285], [6.71, 7.843, 23.103], [5.037, 9.053, 21.216], [10.197, 5.12, 22.906], [9.407, 5.52, 17.24], [6.258, 9.605, 14.29], [10.209, 2.594, 23.103], [3.21, 1.12, 24.49], [1.299, 7.882, 19.789], [4.959, 5.076, 24.861], [10.344, 9.454, 19.249], [8.453, 4.193, 21.286], [5.302, 7.033, 17.772], [2.065, 2.282, 17.777], [3.6, 0.252, 18.343], [2.541, 5.753, 17.199], [9.641, 4.452, 18.981], [6.233, 2.476, 12.728], [0.943, 6.539, 17.876], [10.394, 3.623, 14.144], [5.12, 2.444, 14.299], [9.765, 5.871, 15.298], [8.91, 2.516, 12.776], [1.579, 9.173, 21.244], [7.113, 6.763, 20.164], [3.228, 8.355, 19.356], [10.502, 0.584, 20.348], [9.922, 7.152, 13.901], [1.397, 3.765, 21.209], [6.919, 2.644, 16.816], [3.524, 2.653, 13.366], [6.057, 4.225, 17.237], [10.426, 1.853, 18.899], [9.119, 0.443, 15.497], [4.095, 1.822, 16.447], [1.758, 6.202, 20.701]]}, "run_times": ["melt and quench of 2 cells with the learned potential PET-MAD, 64 runs (167 atoms): 2,096 to 5,328 s each on 4 vCPUs (AMD EPYC, Intel Xeon).", "r²SCAN relaxation, 128 runs (167 atoms): 142 to 1,165 s each on 16 vCPUs (AMD EPYC, Intel Xeon).", "HSE06 single point, 4 runs (167 atoms): 651 to 1,505 s each on 16 vCPUs (AMD EPYC, Intel Xeon)."]}